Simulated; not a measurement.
{"formula": "CrCl2", "space_group": "Pnnm", "property": "electric field gradients and quadrupole couplings", "method": {"name": "r²SCAN+U (U = 1 eV on Cr)", "program": "dft", "known_error": "In our tests on 74 crystals, none a known magnet or with a U, 83 quadrupole couplings lay typically 10% from the measured ones, but small ones can be far off, and in four salts with nearly degenerate d orbitals Fe's Mössbauer splittings were mostly 1.6 to 3 times too large."}, "notes": ["The gradients are for atoms at rest. Vzz is the tensor's principal value of largest size. A coupling is the size of eQVzz/h, for the isotope's tabulated quadrupole moment Q (Stone, IAEA, INDC(NDS)-0833, 2021).", "The gradients are those of the magnetic state, whose order, uneven filling of the orbitals or slight distortion can give a site a gradient or an asymmetry that the structure's symmetry forbids. Where it makes a site's atoms differ, the largest is given. An NQR line leaves out the hyperfine field of that order, which would split it.", "The remaining notes are on the crystal's structure and ground state.", "In our tests on five chlorides and bromides, the gap in r²SCAN with a U was up to 1.5 eV too narrow.", "r²SCAN+U can choose the wrong magnetic order, or give one to a crystal that really has none."], "caution": "The crystal's structure or ground state is in some doubt; see the notes after the results.", "structure": {"cell": {"a": 6.046, "b": 6.71, "c": 3.472}, "sites": [["Cr", "2a", 0, 0, 0], ["Cl", "4g", 0.2765, 0.3607, 0]], "relaxed_in": "r²SCAN+U (U = 1 eV on Cr)", "starting_structure": "a measured one from the Crystallography Open Database"}, "values": {"sites": {"Cr": {"Vzz_1e21_V_per_m2": -3.83, "asymmetry": 0.16, "isotope": "53Cr", "quadrupole_coupling_size_MHz": 13.9, "highest_NQR_line_MHz": 6.98}, "Cl": {"Vzz_1e21_V_per_m2": -9.6, "asymmetry": 0.05, "Vzz_axis": "at 86° to its shortest bond (to Cr)", "isotope": "35Cl", "quadrupole_coupling_size_MHz": 19.0, "highest_NQR_line_MHz": 9.49}}}, "ground_state": {"method": "r²SCAN+U", "program": "dft", "energy_above_hull_meV_per_atom": 0, "magnetic_order": "antiferromagnetic"}, "notes_on_the_results": {"notes": ["Among the atoms of Cl, Vzz lies along 2 different directions.", "By Löwdin's projections, Cl's p orbital along the axis of Vzz holds 1.95 electrons, and the two across it 1.79 each on average. These counts move charge from anions to cations, so they compare only between sites with like neighbours, and to about 0.03 electron. In our tests an imbalance of under 0.2 electron followed the gradient poorly.", "The remaining notes are on the crystal's structure and ground state.", "The lowest calculated mixture of competing phases rests on the fitted energy of Cr, with which that metal's compounds are usually off by 0.1 eV for each of its atoms, and seldom by over 0.3. Alloys and other metal-rich compounds of Cr are left out in r²SCAN+U, and one of them might lower the mixture.", "In its magnetic order, a distortion strains the crystal by up to 0.6%, which is averaged out in the structure that is given.", "The electrons with a U may settle in several states, and this is the lowest that a search found in this cell."]}, "run_times": {"this_property": ["r²SCAN+U single point with electric field gradients (12 atoms, 128 k-points, spin-polarised): 11 s on 16 vCPUs (AMD EPYC).", "r²SCAN+U single point (12 atoms, 128 k-points, spin-polarised): 13 s on 16 vCPUs (AMD EPYC).", "Together these used 6.4 vCPU-minutes."]}}